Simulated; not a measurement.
{"formula": "Hf2Rh2Sn", "space_group": "P4/mbm", "property": "electric field gradients and quadrupole couplings", "method": {"name": "r²SCAN", "program": "dft", "known_error": "In our tests on 74 crystals, 83 quadrupole couplings of various elements lay typically 10% from the measured ones, and within 25% four times in five, though small ones can be far off."}, "notes": ["The gradients are for atoms at rest. Vzz is the tensor's principal value of largest size. A coupling is the size of eQVzz/h, for the isotope's tabulated quadrupole moment Q (Stone, IAEA, INDC(NDS)-0833, 2021).", "Spin–orbit coupling is left out, which can move the gradients at and beside Hf and Sn. In our tests it moved some heavy elements' by next to nothing, and Bi's in Bi₂Se₃ by over half."], "caution": "Some of these results are doubtful; see the notes after them.", "structure": {"cell": {"a": 7.567, "c": 3.202}, "sites": [["Hf", "4g", 0.1635, 0.6635, 0], ["Rh", "4h", 0.3685, 0.8685, 0.5], ["Sn", "2b", 0, 0, 0.5]], "relaxed_in": "r²SCAN", "starting_structure": "a calculated one from the Open Quantum Materials Database"}, "values": {"sites": {"Hf": {"Vzz_1e21_V_per_m2": 25.2, "asymmetry": 0.5, "Vzz_axis": "at right angles to c", "isotope": "177Hf", "quadrupole_coupling_size_MHz": 2055, "highest_NQR_line_MHz": 429}, "Rh": {"Vzz_1e21_V_per_m2": 8.18, "asymmetry": 0.99}, "Sn": {"Vzz_1e21_V_per_m2": 8.75, "asymmetry": 0.0}}}, "ground_state": {"method": "r²SCAN", "program": "dft", "energy_above_hull_meV_per_atom": 32, "magnetic_order": "none"}, "notes_on_the_results": {"notes": ["At Rh and Sn, a coarser mesh of k-points may change the gradient by up to a quarter, or by 0.04 × 10²¹ V/m² where it is small.", "Where the asymmetry is near 1, Vzz's sign and axis say little."]}, "run_times": {"this_property": ["r²SCAN single point with electric field gradients (10 atoms, 2,160 k-points): 23 s on 16 vCPUs (AMD EPYC).", "r²SCAN single point with electric field gradients (10 atoms, 1,000 k-points): 48 s on 4 vCPUs (AMD EPYC).", "Together these used 9.3 vCPU-minutes."]}}